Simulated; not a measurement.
{"formula": "C12H12BrNO5", "space_group": "P2_1", "property": "Bader charges", "method": {"name": "r²SCAN+rVV10, with Bader's analysis of the density", "program": "our DFT code", "known_error": "In our tests on over 100 crystals, our DFT code's and VASP's mean charges of an element differed by 0.01 e in the median, and by about 0.3 e at most, in perchlorates, where our DFT code's match a calculation with all the electrons."}, "notes": ["Sites are numbered by element in the order of the structure's list, and are given only where an element's atoms differ by 0.05 e or more.", "A Bader charge is not an oxidation state: in a salt it's usually smaller, and in an alloy it also counts how the atoms share the space.", "Our own script averages the atoms' charges, and gives any maximum of the density on a bond between two like atoms of a non-metal or metalloid to those atoms.", "The remaining notes are on the crystal's structure and ground state.", "In a crystal of molecules, the gap in r²SCAN+rVV10 was typically 35 to 45% narrower than by G₀W₀ in our tests."], "values": {"mean_charges_e": {"C": 0.23, "H": 0.12, "O": -0.9, "N": 0.36, "Br": -0.04}, "charges_of_unlike_sites_e": {"C1": -0.13, "C2": 0.01, "C3": 0.0, "C4": -0.02, "C5": -0.02, "C6": -0.02, "C7": 0.41, "C8": 0.03, "C9": 0.02, "C10": 1.69, "C11": 0.24, "C12": 0.57, "H1": 0.07, "H2": 0.09, "H3": 0.02, "H4": 0.03, "H5": 0.03, "H6": 0.07, "H7": 0.08, "H8": 0.07, "H9": 0.09, "H10": 0.15, "H11": 0.12, "H12": 0.6, "O1": -1.15, "O2": -1.24, "O3": -0.51, "O4": -1.13, "O5": -0.49}, "mean_basin_volumes_Å3": {"C": 9.3, "H": 5.8, "O": 15.9, "N": 7.2, "Br": 36.8}}, "structure": {"cell": {"a": 11.19, "b": 5.263, "c": 11.081, "beta": 108.09}, "sites": [["C", "2a", 0.0217, -0.0173, 0.179], ["C", "2a", 0.0737, 0.2087, 0.2366], ["C", "2a", 0.0776, 0.8449, 0.1038], ["C", "2a", 0.1338, 0.8543, 0.5393], ["C", "2a", 0.1852, 0.2938, 0.2208], ["C", "2a", 0.1877, 0.9338, 0.087], ["C", "2a", 0.2288, 0.7208, 0.4903], ["C", "2a", 0.245, 0.1571, 0.1473], ["C", "2a", 0.3616, 0.2322, 0.127], ["C", "2a", 0.4052, 0.9809, 0.5798], ["C", "2a", 0.4538, 0.3813, 0.1996], ["C", "2a", 0.4637, 0.5, 0.3252], ["H", "2a", 0.0272, 0.3189, 0.2914], ["H", "2a", 0.0343, 0.6719, 0.0581], ["H", "2a", 0.0393, 0.8131, 0.4763], ["H", "2a", 0.1413, 0.7875, 0.6345], ["H", "2a", 0.1479, 0.0592, 0.5422], ["H", "2a", 0.216, 0.5156, 0.4855], ["H", "2a", 0.2233, 0.4736, 0.2624], ["H", "2a", 0.2291, 0.7947, 0.3984], ["H", "2a", 0.2319, 0.8288, 0.028], ["H", "2a", 0.3778, 0.1528, 0.043], ["H", "2a", 0.4043, 0.3875, 0.3673], ["H", "2a", 0.4974, 0.8595, 0.3474], ["O", "2a", 0.3558, 0.7515, 0.578], ["O", "2a", 0.3565, 0.1567, 0.5118], ["O", "2a", 0.3691, 0.1051, 0.7928], ["O", "2a", 0.4227, 0.755, 0.3157], ["O", "2a", 0.4292, 0.8175, 0.9392], ["N", "2a", 0.4418, 0.9356, 0.8486], ["Br", "2a", 0.1314, 0.3596, 0.8037]], "relaxed_in": "r²SCAN+rVV10", "starting_structure": "a measured one from the Crystallography Open Database"}, "ground_state": {"method": "r²SCAN+rVV10", "program": "our DFT code", "energy_above_hull_meV_per_atom": 368, "magnetic_order": "none"}, "notes_on_the_results": {"notes": ["The remaining notes are on the crystal's structure and ground state.", "Its volume ends 6% smaller than in the measured structure from which it began. The calculation leaves out thermal and zero-point expansion."]}, "run_times": {"this_property": ["Our DFT code, r²SCAN+rVV10 single point with Bader charges (62 atoms, 72 k-points): 90 s on 16 vCPUs (Intel Xeon)."]}}